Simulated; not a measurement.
{"formula": "RbPb2MoF8", "space_group": "P2/m", "property": "magnetic ground state among collinear orders", "method": {"name": "r²SCAN+U (U = 2.7 eV on Mo)", "program": "dft", "known_error": "On oxides and halides with a U in our tests, it told rightly whether a magnet has a net moment or is an antiferromagnet in 158 of 184, missed measured ordered moments by 0.3 μB on average, and gave an order to 10 of 11 that really have none. Its competing phases and elements may have used any of our builds. Put on one zero, their energies agreed within 0.13 meV per atom in nine of ten, but about one magnetic run in fifty ended in another state."}, "notes": ["The moments are spins alone, and a site's is that within a sphere whose radius is about 0.4 of its atom's shortest bond. That holds only a third to three quarters of a 4d or 5d ion's spin.", "The values with spin–orbit coupling rest on a further run, with no atom moved and the spins started along c. All the others leave it out.", "The gap in r²SCAN+U may be too narrow, but a U on Mo or W can also open a gap in a crystal that is really a metal."], "caution": "Some of these results are doubtful; see the notes after them.", "structure": {"cell": {"a": 4.435, "b": 7.988, "c": 5.745, "beta": 96.8}, "sites": [["Rb", "1a", 0, 0, 0], ["Pb", "2l", 0.5, 0.2536, 0.5], ["Mo", "1b", 0, 0.5, 0], ["F", "2m", 0.4617, 0, 0.7219], ["F", "2n", 0.4137, 0.5, 0.2099], ["F", "4o", 0.0538, 0.3067, 0.7603]], "relaxed_in": "r²SCAN+U (U = 2.7 eV on Mo)", "starting_structure": "a calculated one from the Alexandria database"}, "values": {"magnetic_order": "antiferromagnetic", "kind_of_order_is_decided_in_this_method": true, "net_moment_μB_per_formula_unit": 0.0, "site_moments_μB": {"Mo": [1.77, -1.77]}, "with_spin_orbit": {"sizes_of_spin_moments_μB": {"Mo": 1.77}}, "without_it_on_the_same_k_points": {"sizes_of_spin_moments_μB": {"Mo": 1.77}}, "list_of_orders": [{"order": "the ground state's order (spins opposed in all of the Mo–Mo pairs at 4.44 Å, none at 5.75 Å and all at 7.99 Å)", "energy_meV_per_magnetic_atom": -3.5}, {"order": "spins opposed in all of the Mo–Mo pairs at 4.44 Å, none at 5.75 Å and none at 7.99 Å", "energy_meV_per_magnetic_atom": -3.5}, {"order": "spins opposed in all of the Mo–Mo pairs at 4.44 Å, all at 5.75 Å and all at 7.99 Å", "energy_meV_per_magnetic_atom": -3.5}, {"order": "spins opposed in all of the Mo–Mo pairs at 4.44 Å, all at 5.75 Å and none at 7.99 Å", "energy_meV_per_magnetic_atom": -3.5}, {"order": "parallel spins", "energy_meV_per_magnetic_atom": 0}]}, "ground_state": {"method": "r²SCAN+U", "program": "dft", "energy_above_hull_meV_per_atom": 46}, "notes_on_the_results": {"notes": ["By their coarse meshes of k-points, the list's energies can be several meV off.", "Spins are opposed in all of the Mo–Mo pairs at 4.44 Å and in none at 5.75 Å. The spins form alternating (110) layers, 3.9 Å apart.", "This is the lowest state found from nine collinear starts. The list's distances and energies, per Mo, are from rougher runs with fewer k-points, on the structure relaxed from parallel spins. With the full k-points, and relaxed only where that promised a gain, this state lies 3.5 meV per Mo below parallel spins. Relaxing this order promised next to no gain, so its structure is the one to which the parallel start relaxed. The list leaves out further states, from 0.0 up."]}}